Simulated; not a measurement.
{"formula": "Ba3MgSn2O9", "space_group": "P-3m1", "property": "relaxed structure and formation energy", "method": {"name": "r²SCAN", "program": "dft", "known_error": "On oxides and halides in our tests, it missed measured formation enthalpies by 0.07 eV per atom and volumes by 1% on average. Its competing phases and elements may have used any of our builds. Put on one zero, their energies agreed within 0.13 meV per atom in nine of ten, but about one magnetic run in fifty ended in another state."}, "notes": ["A learned potential took the relaxation's first steps, and DFT finished it. No distortion of lower symmetry was looked for, except any that an order of spins or orbitals brings, so the crystal may be unstable against one.", "The values with spin–orbit coupling rest on a further run, with no atom moved and the spins started along c. All the others leave it out.", "The hull is built from a list of measured and predicted phases of these elements, in the same method. Most of those were relaxed by a learned potential and then loosely by DFT, which in a few left the potential's cell as it was.", "The states at the Fermi level are averaged over about 0.1 eV.", "A label such as Ba1 counts that element's sites, in the structure's order.", "The formation energy is relative to bcc Ba, hcp Mg, grey Sn and O₂ molecules.", "Our list of phases has no other structure of this formula, so none was compared.", "r²SCAN can give a metal moments that are too large, or that the real one lacks, and can choose the wrong order."], "caution": "Some of these results are doubtful; see the notes after them.", "values": {"formation_energy_eV_per_atom": -2.345, "energy_above_hull_meV_per_atom": 110, "cohesive_energy_eV_per_atom": 5.01, "band_gap_eV": 0.0, "states_at_fermi_level_per_eV_per_atom": 0.47, "unenhanced_sommerfeld_coefficient_mJ_per_K2_per_mol_of_atoms": 1.1, "density_g_per_cm3": 6.4, "volume_Å3_per_atom": 14.14, "magnetic_order": "ferromagnetic", "kind_of_order_is_decided_in_this_method": false, "net_moment_μB_per_formula_unit": 2.0, "formation_energy_with_spin_orbit_eV_per_atom": -2.343, "band_gap_with_spin_orbit_eV": 0.0, "states_at_fermi_level_with_spin_orbit_per_eV_per_atom": 0.47, "dimensions_of_bonding": 3, "is_polar": false, "nearest_neighbours_Å": {"Sn–O": 2.05, "Mg–O": 2.09, "Ba–O": 2.91}, "neighbours": {"Ba1": "12 O (6 at 2.91 and 6 at 2.93 Å) [BaO₁₂ cuboctahedron]", "Ba2": "12 O (9 at 2.91 and 3 at 2.98 Å) [BaO₁₂ cuboctahedron]", "Mg": "6 O at 2.09 Å [MgO₆ octahedron]", "Sn": "6 O (3 at 2.05 and 3 at 2.06 Å) [SnO₆ octahedron]", "O1": "2 Sn at 2.06 Å (180° apart) and 4 Ba (2 at 2.91 and 2 at 2.98 Å)", "O2": "1 Sn at 2.05 Å, 1 Mg at 2.09 Å and 4 Ba (3 at 2.91 and 1 at 2.93 Å)"}, "shortest_distances_of_other_pairs_Å": {"Ba–Mg": 3.55, "Ba–Sn": 3.56}, "lowest_mixture_of_other_formulas": [{"formula": "BaSnO3", "space_group": "Pm-3m", "share_of_atoms": 0.667, "formation_energy_eV_per_atom": -2.463, "structure_is_from": "the Materials Project"}, {"formula": "BaO2", "space_group": "I4/mmm", "share_of_atoms": 0.2, "formation_energy_eV_per_atom": -2.087, "structure_is_from": "the Materials Project"}, {"formula": "MgO", "space_group": "Fm-3m", "share_of_atoms": 0.133, "formation_energy_eV_per_atom": -2.973, "structure_is_from": "the Materials Project"}], "energy_above_that_mixture_meV_per_atom": 110}, "structure": {"cell": {"a": 5.816, "c": 7.243}, "sites": [["Ba", "1a", 0, 0, 0], ["Ba", "2d", "1/3", "2/3", 0.3402], ["Mg", "1b", 0, 0, 0.5], ["Sn", "2d", "1/3", "2/3", 0.835], ["O", "3e", 0.5, 0, 0], ["O", "6i", 0.168, 0.832, 0.669]], "relaxed_in": "r²SCAN", "before_relaxation": {"source": "a calculated one from the Alexandria database", "space_group": "P-3m1", "cell": {"a": 5.909, "c": 7.3}, "sites": [["Ba", "1a", 0, 0, 0], ["Ba", "2d", "1/3", "2/3", 0.3401], ["Mg", "1b", 0, 0, 0.5], ["Sn", "2d", "1/3", "2/3", 0.8327], ["O", "3e", 0.5, 0, 0], ["O", "6i", 0.1678, 0.8322, 0.6684]]}}, "notes_on_the_results": {"notes": ["Through its 12 O, Ba1 shares faces with 6 Ba, 2 Mg and 6 Sn, and corners with 12 Ba. Through its 12 O, Ba2 shares faces with 6 Ba, 3 Mg and 5 Sn, and corners with 12 Ba. Through its 6 O, Mg shares faces with 8 Ba, and corners with 6 Sn. Through its 6 O, Sn shares faces with 8 Ba, and corners with 3 Mg and 3 Sn (Sn–O–Sn 180°).", "The magnetic order is undecided, since the lowest states are too close to rank with confidence.", "Its Fermi level lies about 0.4 eV below a gap of about 3.0 eV, with 2 holes between them for every 15 atoms. The crystal's carriers and moments are those of holes in its anions' p bands. A functional without exact exchange spreads such holes too far, and so can a hybrid on the same symmetric structure. A real crystal would probably trap them, on single anions or in bonds between two, and not be a magnetic metal."]}, "run_times": {"relaxation_and_ground_state": ["The learned potential PET-MAD, first guess at the structure, which DFT may not use (15 atoms): 11 s on 4 vCPUs (AMD EPYC).", "r²SCAN single point, 4 runs (15 atoms): from 10 s (144 k-points, light settings) to 19 s (144 k-points, spin-polarised, light settings) on 4 vCPUs (AMD EPYC), summing to 57 s.", "r²SCAN single point, 14 runs (spin-polarised): from 10 s to 27 s (both of those: 30 atoms, 72 k-points, light settings) on 16 vCPUs (AMD EPYC), summing to 3.9 min.", "r²SCAN relaxation, 2 runs (243 k-points, spin-polarised, 6 steps): 16 s (15 atoms) and 35 s (30 atoms) on 16 vCPUs (AMD EPYC).", "r²SCAN single point with band energies, 2 runs (15 atoms, 486 k-points, spin-polarised): 15 s (bands at 18 k-points) and 29 s (bands at 117 k-points) on 16 vCPUs (AMD EPYC).", "r²SCAN single point with density of states (15 atoms, 100 k-points, 800-point k-mesh for the density of states, spin-polarised): 16 s on 16 vCPUs (Intel Xeon).", "r²SCAN+SOC single point with density of states (15 atoms, 100 k-points, 800-point k-mesh for the density of states): 26 s on 16 vCPUs (AMD EPYC).", "Together these used 1.7 vCPU-hours."]}}